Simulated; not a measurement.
{"formula": "Mg2Co5Ge4", "space_group": "Fmmm", "property": "a calculation that gave no result", "of": {"calculation": "a calculation of field gradients", "settings": {"element": "Co", "spin_orbit": false}}, "method": {"name": "a calculation of field gradients, for the crystal as relaxed in r²SCAN", "program": "dft"}, "notes": ["The remaining notes are on the crystal's structure and ground state.", "r²SCAN puts the magnetic metals Cr, Fe and Co too low in energy beside many of their compounds, so one that has been made can seem unstable, most of all where that element is among its competing phases.", "r²SCAN can give a metal moments that are too large, or that the real one lacks, and can choose the wrong order."], "caution": "The crystal's structure or ground state is in some doubt; see the notes after the results.", "structure": {"cell": {"a": 5.094, "b": 8.807, "c": 14.45}, "sites": [["Mg", "8i", 0, 0, 0.3936], ["Co", "4a", 0, 0, 0], ["Co", "8e", 0.25, 0.25, 0], ["Co", "8f", 0.25, 0.25, 0.25], ["Ge", "16m", 0, 0.16, 0.1299]], "relaxed_in": "r²SCAN", "starting_structure": "a calculated one from the Alexandria database"}, "ground_state": {"method": "r²SCAN", "program": "dft", "energy_above_hull_meV_per_atom": 145, "magnetic_order": "ferrimagnetic", "kind_of_order_is_decided_in_this_method": false}, "notes_on_the_results": {"notes": ["The electrons settled in another state when they were calculated again.", "The remaining notes are on the crystal's structure and ground state.", "The magnetic order is undecided, since the lowest states are too close to rank with confidence."]}, "run_times": {"this_calculation": ["r²SCAN single point with electric field gradients, 3 runs (11 atoms, 1,296 k-points, spin-polarised): 2.9 to 3.5 min each on 16 vCPUs (Intel Xeon), summing to 10 min."]}}